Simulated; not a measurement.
{"formula": "Ta3Nb3Pd2", "space_group": "C2/m", "property": "Bader charges", "method": {"name": "r²SCAN, with Bader's analysis of the density", "program": "our DFT code", "known_error": "In our tests on over 100 crystals, our DFT code's and VASP's mean charges of an element differed by 0.01 e in the median, and by about 0.3 e at most, in perchlorates, where our DFT code's match a calculation with all the electrons."}, "notes": ["Sites are numbered by element in the order of the structure's list, and are given only where an element's atoms differ by 0.05 e or more.", "A Bader charge is not an oxidation state: in a salt it's usually smaller, and in an alloy it also counts how the atoms share the space.", "Our own script averages the atoms' charges, and gives any maximum of the density on a bond between two like atoms of a non-metal or metalloid to those atoms.", "Electrons between the atoms, as in an electride, count as an atom's unless the density has a maximum there.", "The values leave out spin–orbit coupling."], "values": {"mean_charges_e": {"Ta": 0.33, "Nb": 0.47, "Pd": -1.2}, "charges_of_unlike_sites_e": {"Ta1": -0.04, "Ta2": 0.52, "Nb1": 0.18, "Nb2": 0.61}, "mean_basin_volumes_Å3": {"Ta": 17.1, "Nb": 15.9, "Pd": 19.5}}, "structure": {"cell": {"a": 13.403, "b": 4.661, "c": 4.717, "beta": 110.49}, "sites": [["Ta", "2a", 0, 0, 0], ["Ta", "4i", 0.1239, 0, 0.614], ["Nb", "2d", 0, 0.5, 0.5], ["Nb", "4i", 0.3772, 0, 0.8653], ["Pd", "4i", 0.25, 0, 0.2158]], "relaxed_in": "r²SCAN", "starting_structure": "a calculated one from the Alexandria database"}, "ground_state": {"method": "r²SCAN", "program": "our DFT code", "energy_above_hull_meV_per_atom": 89, "magnetic_order": "none"}, "run_times": {"this_property": ["Our DFT code, r²SCAN single point with Bader charges (8 atoms, 675 k-points): 27 s on 16 vCPUs (Intel Xeon)."]}}